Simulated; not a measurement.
{"formula": "NbVP", "space_group": "Pnma", "property": "relaxed structure and formation energy", "method": {"name": "r²SCAN", "program": "dft", "known_error": "On compounds other than oxides and halides in our tests, it missed measured formation enthalpies by 0.06 eV per atom and volumes by 1.6% on average. Its competing phases and elements may have used any of our builds. Put on one zero, their energies agreed within 0.13 meV per atom in nine of ten, but about one magnetic run in fifty ended in another state."}, "notes": ["A learned potential took the relaxation's first steps, and DFT finished it. No distortion of lower symmetry was looked for, except any that an order of spins or orbitals brings, so the crystal may be unstable against one.", "The hull is built from a list of measured and predicted phases of these elements, in the same method. Most of those were relaxed by a learned potential and then loosely by DFT, which in a few left the potential's cell as it was.", "In our tests the cohesive energies of 22 transition metals missed by 0.4 eV per atom on average, and a compound carries its elements' errors in proportion.", "The states at the Fermi level are averaged over about 0.1 eV.", "The formation energy is relative to bcc Nb, bcc V and black P (measured enthalpies usually start from red P or else from white P, which lies higher).", "Our list of phases has no other structure of this formula, so none was compared."], "values": {"formation_energy_eV_per_atom": -0.99, "energy_above_hull_meV_per_atom": 0, "cohesive_energy_eV_per_atom": 5.82, "band_gap_eV": 0.0, "states_at_fermi_level_per_eV_per_atom": 0.6, "unenhanced_sommerfeld_coefficient_mJ_per_K2_per_mol_of_atoms": 1.42, "density_g_per_cm3": 6.94, "volume_Å3_per_atom": 13.94, "magnetic_order": "none", "dimensions_of_bonding": 3, "is_polar": false, "nearest_neighbours_Å": {"V–P": 2.37, "Nb–P": 2.57}, "neighbours": {"Nb": "5 P (2 at 2.57, 2 at 2.59 and 1 at 2.76 Å), 6 V at 2.82 to 3.10 Å and 6 Nb (2 at 3.13, 2 at 3.40 and 2 at 3.44 Å)", "V": "4 P (2 at 2.37, 1 at 2.46 and 1 at 2.48 Å), 2 V at 2.59 Å and 6 Nb at 2.82 to 3.10 Å [VP₄ tetrahedron, angles 92 to 121°]", "P": "4 V (2 at 2.37, 1 at 2.46 and 1 at 2.48 Å) and 5 Nb (2 at 2.57, 2 at 2.59 and 1 at 2.76 Å)"}, "lowest_mixture_of_other_formulas": [{"formula": "Nb7P4", "space_group": "C2/m", "share_of_atoms": 0.458, "formation_energy_eV_per_atom": -0.972, "structure_is_from": "the Materials Project"}, {"formula": "V2P", "space_group": "Pnma", "share_of_atoms": 0.375, "formation_energy_eV_per_atom": -0.871, "structure_is_from": "the Materials Project"}, {"formula": "NbV2P", "space_group": "Cmcm", "share_of_atoms": 0.167, "formation_energy_eV_per_atom": -0.786, "structure_is_from": "Alexandria"}], "energy_above_that_mixture_meV_per_atom": -87}, "structure": {"cell": {"a": 6.39, "b": 3.403, "c": 7.693}, "sites": [["Nb", "4c", 0.039, 0.25, 0.1679], ["V", "4c", 0.1361, 0.25, 0.5573], ["P", "4c", 0.2604, 0.25, 0.8605]], "relaxed_in": "r²SCAN", "before_relaxation": {"source": "a calculated one from the Materials Project", "space_group": "Pnma", "cell": {"a": 6.409, "b": 3.412, "c": 7.713}, "sites": [["Nb", "4c", 0.0383, 0.25, 0.1683], ["V", "4c", 0.1358, 0.25, 0.5573], ["P", "4c", 0.261, 0.25, 0.8609]]}}, "notes_on_the_results": {"notes": ["Through its 5 P, Nb shares edges with 6 Nb and 6 V, and corners with 8 Nb (Nb–P–Nb 138 to 139°) and 8 V. Through its 4 P, V shares edges with 6 Nb and 2 V, and corners with 8 Nb and 8 V (V–P–V 92 to 134°).", "The relaxed crystal is itself among the listed phases, one from the Materials Project, and the Materials Project or the COD lists a sample in its space group.", "No lower state came from starting with parallel or opposed spins."]}, "run_times": {"relaxation_and_ground_state": ["r²SCAN single point, 10 runs (12 atoms): from 13 s (180 k-points, light settings) to 54 s (200 k-points, spin-polarised, light settings) on 4 vCPUs, summing to 4.5 min.", "r²SCAN single point, 3 runs (spin-polarised, light settings): from 7 s (12 atoms, 200 k-points) to 53 s (24 atoms, 90 k-points) on 16 vCPUs (AMD EPYC), summing to 77 s.", "r²SCAN relaxation (12 atoms, 216 k-points, 6 steps): 10 s on 16 vCPUs (AMD EPYC).", "r²SCAN single point with band energies (12 atoms, 270 k-points, bands at 232 k-points): 9 s on 16 vCPUs (AMD EPYC).", "Together these used 43 vCPU-minutes."]}}